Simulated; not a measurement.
{"formula": "Mn7SiO12", "space_group": "I4_1/acd", "property": "relaxed structure and ground state", "method": {"name": "optB86b-vdW", "program": "VASP 6.6.1", "in_general": "The crystal is relaxed with density functional theory in VASP, a plane-wave PAW code, using optB86b-vdW, a nonlocal van der Waals functional, with spin. DFT starts from a learned potential's guess (PET-MAD or PET-OMat) where that lies near the starting structure, and from the starting structure too where the guess goes far. A few collinear magnetic orders are tried wherever a moment survives, and the relaxation keeps the starting symmetry unless such an order lowers it. All this is at 0 K, for perfectly ordered crystals, without zero-point energy, spin–orbit coupling or a Hubbard U. VASP gives the energies, forces and stresses, and our own optimiser moves the atoms and the cell, with the stress corrected for the finite cutoff.", "caveats": ["This functional's exchange is a GGA's, which makes a magnetic insulator's gap far too narrow, or closes it. In our test rev-vdW-DF2 gave NiCl₂ 1.0 eV, where HSE06 gave 4.2."]}, "notes": ["This functional's exchange is a GGA's, which makes a magnetic insulator's gap far too narrow, or closes it. In our test rev-vdW-DF2 gave NiCl₂ 1.0 eV, where HSE06 gave 4.2."], "structure": {"origin_choice": 2, "cell": {"a": 9.456, "c": 18.624}, "sites": [["Mn", "8b", 0, 0.25, 0.125], ["Mn", "16c", 0, 0, 0], ["Mn", "16e", 0.0356, 0, 0.25], ["Mn", "16f", 0.2309, 0.4809, 0.125], ["Si", "8a", 0, 0.25, 0.375], ["O", "32g", 0.0741, 0.1303, 0.9258], ["O", "32g", 0.0974, 0.1022, 0.6936], ["O", "32g", 0.1472, 0.0688, 0.0564]], "relaxed_in": "optB86b-vdW", "starting_structure": "a measured one from the Crystallography Open Database", "before_relaxation": {"space_group": "I4_1/acd", "origin_choice": 2, "cell": {"a": 9.427, "c": 18.695}, "sites": [["Mn", "8b", 0, 0.25, 0.125], ["Mn", "16c", 0, 0, 0], ["Mn", "16e", 0.0337, 0, 0.25], ["Mn", "16f", 0.2326, 0.4826, 0.125], ["Si", "8a", 0, 0.25, 0.375], ["O", "32g", 0.078, 0.134, 0.9254], ["O", "32g", 0.105, 0.1003, 0.6961], ["O", "32g", 0.1452, 0.0734, 0.0568]]}}, "values": {"volume_Å3_per_atom": 10.41, "density_g_per_cm3": 4.82, "formation_energy_eV_per_atom": -1.952, "band_gap_eV": 0.13, "least_direct_gap_eV": 0.17, "magnetic_order": "ferrimagnetic", "net_spin_moment_μB_per_formula_unit": 0.0, "largest_atomic_spin_moment_μB": 3.89}, "measured": ["Measured at an unlisted temperature: a = 9.427 Å and c = 18.695 Å (Miletich et al., Physics and Chemistry of Minerals, 1998; COD 9006542). The relaxed volume is 0.2% larger. In the measured cell, the relaxed fractional coordinates put every atom within 0.09 Å of its measured place."], "notes_on_the_results": {"notes": ["Relaxed Mn₇SiO₁₂: space group I4_1/acd, 80 atoms in the primitive cell, 10.41 Å³ per atom, 4.82 g/cm³", "Neighbours: Mn1 has 8 O (4 at 2.11 and 4 at 2.55 Å). Mn2 and Mn4 have 6 O (4 at 1.86 to 1.98 and 2 at 2.26 to 2.27 Å) [MnO₆ octahedron, uneven bonds, angles 81 to 101°]. Mn3 has 6 O (2 at 1.90, 2 at 1.99 and 2 at 2.30 Å). Si has 4 O at 1.63 Å [SiO₄ tetrahedron]. O1 has 1 Si at 1.63 Å and 3 Mn (1 at 1.98, 1 at 2.26 and 1 at 2.30 Å). O2 has 4 Mn at 1.90 to 2.27 Å. O3 has 4 Mn (3 at 1.86 to 1.99 and 1 at 2.55 Å). The shortest Mn–Mn distance is 3.09 Å and Mn–Si 3.32 Å.", "Formation energy: −1.952 eV per atom, from antiferromagnetic γ-Mn (space group I4/mmm, not its usual form), Si (space group Fd-3m) and O₂ molecules.", "Magnetism: undecided, since a doubled cell would be over our limit of 80 atoms, and so no order that alternates from cell to cell was tried. The results here are for the lowest order that was found without doubling the cell, which is ferrimagnetic, with no net moment. There too, the lowest states are too close to rank with confidence. Its opposed Mn moments are equal, as in an antiferromagnet, and it counts as ferrimagnetic only because the cell that was calculated lacks the symmetry that relates their sites in the structure above. Spins are parallel out to 3.11 Å, and opposed in half of the Mn2–Mn4 pairs at 3.20 Å and in half of the Mn3–Mn4 pairs at 3.21 Å. The moments within atomic spheres, whose radii are about 0.4 of each atom's shortest bond and so grow with it, are Mn1 ±3.86; Mn2 ±3.09 and ±3.03; Mn3 ±3.13; Mn4 ±3.17; O1 ±0.10 and ±0.01; O2 ±0.05 and 0.01 μB.", "This is the lowest state found from ten collinear starts. On the structure relaxed from parallel spins, rougher runs with fewer k-points give the states these energies in meV per Mn, by the share of pairs that are opposed: this order (none of Mn1–Mn4 at 3.09 Å, none of Mn2–Mn3 at 3.11 Å, half of Mn2–Mn4 at 3.20 Å and half at 3.47 Å), −18.9; none of Mn1–Mn4 at 3.09 Å, all of Mn2–Mn3 at 3.11 Å, all of Mn2–Mn4 at 3.20 Å and all at 3.47 Å, −15.8; none of Mn1–Mn4 at 3.09 Å, half of Mn2–Mn3 at 3.11 Å, all of Mn2–Mn4 at 3.20 Å and none at 3.47 Å, −10.0; all of Mn1–Mn4 at 3.09 Å, none of Mn2–Mn3 at 3.11 Å, none of Mn2–Mn4 at 3.20 Å and none at 3.47 Å, −5.1; parallel, 0. With each relaxed and with the full k-points, this state lies 26 meV per Mn below parallel spins. The list leaves out further states, from −5.0 up.", "This order shifts atoms by up to 0.02 Å, which is averaged out in the structure above. Before that averaging, Mn1 has 8 O (4 at 2.09 to 2.11 and 4 at 2.55 to 2.56 Å).", "Band gap (optB86b-vdW): 0.13 eV, indirect, from Γ to the zone-boundary point k = (0.5, 0, 0.5). Both edges belong to the spin of the negative moments. The least direct gap within one spin is 0.17 eV, at the zone-boundary point k = (0.5, 0, 0.5). Here k is in the reciprocal axes of the conventional cell."]}, "run_times": {"this_calculation": ["The learned potential PET-OMat, first guess at the structure, which DFT may not use (80 atoms): 14 s on 4 vCPUs (AMD EPYC).", "VASP, optB86b-vdW single point, 16 runs (80 atoms, spin-polarised): from 15 min (16 k-points, light settings) to 78 min (32 k-points) on 32 vCPUs, summing to 9.5 h.", "The learned potential PET-OMat, finite-difference Hessian to precondition DFT's relaxation, 3 runs (80 atoms): 15 to 26 s each on 4 vCPUs, summing to 56 s.", "VASP, optB86b-vdW relaxation, 3 runs (80 atoms, spin-polarised): from 1.7 h (16 k-points, 4 steps) to 2.8 h (16 k-points, 5 steps) on 32 vCPUs (AMD EPYC), summing to 6.7 h.", "VASP, optB86b-vdW single point with band energies (80 atoms, 32 k-points, bands at 75 k-points, spin-polarised): 8.0 h on 32 vCPUs (AMD EPYC).", "Together these used 771 vCPU-hours."]}}